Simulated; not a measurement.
{"formula": "CsZnPO4", "space_group": "Pna2_1", "property": "dielectric response", "method": {"name": "r²SCAN perturbation theory, at 0 K", "program": "dft", "known_error": "In our tests against measurements, in r²SCAN, electronic permittivities of main-group and closed-shell compounds were typically 4% too high (65 crystals)."}, "notes": ["The indices and the reflectance, at normal incidence, hold well below the gap and above the vibrations, and the polarisability is by Clausius and Mossotti's relation. A single permittivity is a mean over directions, and the single index and the reflectance follow from the mean electronic permittivity. The principal indices are listed lowest first, and the birefringence is their spread.", "Tensors have x along a and y in the plane of a and b, and a Born tensor is that of the atom at its site's listed position, with a row for each direction of the field. An element's sites are numbered in the structure's order.", "The listed frequencies are harmonic, at Γ and transverse, with each degenerate set given once, and a negative one is imaginary. Stability away from Γ wasn't calculated.", "The remaining notes are on the crystal's structure and ground state.", "The gap in r²SCAN is typically 20 to 30% too narrow, by our tests."], "values": {"static_permittivity": null, "electronic_permittivity": 2.59, "ionic_permittivity": null, "refractive_index": 1.61, "principal_refractive_indices": [1.605, 1.609, 1.619], "birefringence": 0.015, "reflectance_below_the_gap": 0.055, "electronic_polarisability_Å3_per_formula_unit": 9.74, "static_permittivity_tensor": null, "electronic_permittivity_tensor": [[2.57, 0, 0], [0, 2.59, 0], [0, 0, 2.62]], "born_charges_e": [{"site": "Cs", "mean": 1.34, "tensor": [[1.51, -0.02, 0.02], [-0.02, 1.2, -0.05], [0.01, -0.05, 1.31]]}, {"site": "Zn", "mean": 2.13, "tensor": [[2.02, 0.18, 0.05], [0.02, 2.15, 0.12], [0.03, -0.13, 2.21]]}, {"site": "P", "mean": 3.44, "tensor": [[3.35, -0.22, 0.17], [-0.07, 3.47, -0.32], [-0.01, 0.27, 3.51]]}, {"site": "O1", "mean": -1.72, "tensor": [[-2.75, -0.11, 0], [-0.06, -1.14, 0.04], [0.01, -0.02, -1.26]]}, {"site": "O2", "mean": -1.75, "tensor": [[-1.51, -0.83, 0.21], [-0.69, -2.42, 0.33], [0.14, 0.21, -1.33]]}, {"site": "O3", "mean": -1.72, "tensor": [[-1.3, -0.17, -0.02], [-0.21, -1.88, -0.6], [-0.07, -0.71, -1.98]]}, {"site": "O4", "mean": -1.72, "tensor": [[-1.31, 0.07, 0.18], [0.01, -1.39, 0.47], [0.27, 0.37, -2.46]]}], "infrared_active_frequencies_cm-1": [37, 47, 48, 51, 55, 58, 60, 62, 67, 77, 80, 85, 92, 103, 104, 115, 116, 125, 128, 134, 155, 203, 206, 222, 243, 245, 248, 274, 276, 279, 279, 290, 310, 404, 406, 410, 438, 443, 450, 566, 566, 568, 573, 575, 579, 598, 598, 604, 983, 984, 984, 1001, 1001, 1011, 1034, 1036, 1054, 1073, 1134, 1138], "permittivity_that_each_adds": null, "other_optical_frequencies_cm-1": [-30, 58, 68, 70, 81, 125, 138, 153, 224, 255, 277, 293, 405, 441, 567, 574, 618, 984, 1006, 1066, 1128], "highest_polar_longitudinal_frequency_cm-1": 1165}, "structure": {"cell": {"a": 9.387, "b": 9.269, "c": 5.406}, "sites": [["Cs", "4a", 0.0033, 0.2061, 0], ["Zn", "4a", 0.174, 0.5852, 0.0056], ["P", "4a", 0.1923, 0.4134, 0.5068], ["O", "4a", 0.0306, 0.3928, 0.5098], ["O", "4a", 0.2361, 0.7757, 0.105], ["O", "4a", 0.2362, 0.5411, 0.6743], ["O", "4a", 0.2449, 0.4447, 0.2411]], "relaxed_in": "r²SCAN", "starting_structure": "a calculated one from the Materials Project"}, "ground_state": {"method": "r²SCAN", "program": "dft", "energy_above_hull_meV_per_atom": 0, "magnetic_order": "none"}, "notes_on_the_results": {"notes": ["The static permittivity is too unsure to count as a result. A vibration at Γ is imaginary, at 30i cm⁻¹, so in r²SCAN the crystal would distort, unless zero-point motion or heat holds it. The ions' response holds only at a minimum. Moving the atoms along the vibration at 30i cm⁻¹ would lower the space group to P2_1. As calculated, the static permittivity would be 7.21 along a, 7.06 along b and 7.17 along c, with a mean of 7.15.", "The lowest optical vibration's kinetic energy is 58% O and 31% Cs, and the highest one's 65% O and 35% P.", "By site, the lowest vibration's kinetic energy is 31% Cs, 22% O1, 15% O3 and 15% O2."]}, "run_times": {"this_property": ["r²SCAN DFPT Γ-point phonons, permittivity and Born charges with their ground state (28 atoms, 24 k-points, further k-points of its own for the field's response): 2.7 min on 16 vCPUs (Intel Xeon)."]}}